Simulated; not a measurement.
{"formula": "Cs3B6H12Se4Br", "space_group": "P6_3mc", "property": "point defect", "of": {"defect": "Br vacancy"}, "method": {"name": "HSE06 supercell at one k-point, with the atoms held where r²SCAN left them after a search in PBEsol, and corrected for its size", "program": "VASP 6.6.1, with our DFT code for the band gap and the permittivities, and pydefect 0.10.1 for the correction", "known_error": "Seven anion vacancies' levels were 0.5 eV from measured ones on average."}, "notes": ["Charges from +1 to −1 were calculated, in a supercell of 104 atoms whose images lie 10.7 Å apart. There, at one mean-value k-point, away from Γ, VASP relaxed six defect structures with PBEsol, and then, with r²SCAN, the best at each charge that the defect held. A relaxation stops, often at its first step in the second functional, once it is predicted to gain under 4 meV more in the first or 8 meV in the second, and that gain is counted. One that runs out of steps may have up to 50 meV left. The size correction (after Kumagai and Oba) uses a static permittivity of 5.4 to 5.9 by axis.", "The remaining notes are on the crystal's structure and ground state.", "The gap in r²SCAN is typically 20 to 30% too narrow, by our tests."], "caution": "Some of these results are doubtful; see the notes after them.", "structure": {"cell": {"a": 10.721, "c": 8.887}, "sites": [["Cs", "6c", 0.1558, 0.8442, 0], ["B", "6c", 0.2308, 0.7692, 0.3657], ["B", "6c", 0.4363, 0.5637, 0.6689], ["H", "6c", 0.4338, 0.5662, 0.8046], ["H", "6c", 0.4963, 0.5037, 0.6174], ["H", "12d", 0.1076, 0.4044, 0.3236], ["Se", "2b", "1/3", "2/3", 0.2765], ["Se", "6c", 0.2258, 0.7742, 0.5969], ["Br", "2a", 0, 0, 0.254]], "relaxed_in": "r²SCAN", "starting_structure": "a calculated one from the Materials Project"}, "values": {"host_band_gap_eV": 5.62, "stable_charges": [1, 0], "further_charges_may_be_stable": true, "transition_levels": [{"charges": "+1/0", "above_valence_band_eV": 4.25, "below_conduction_band_eV": 1.37}]}, "ground_state": {"method": "r²SCAN", "program": "our DFT code", "energy_above_hull_meV_per_atom": 0, "magnetic_order": "none"}, "notes_on_the_results": {"notes": ["VASP then ran HSE06 on three of the defect's structures and on the perfect cell, with the atoms held. Those are the states that were stable in r²SCAN or might become so, and the hybrid hasn't tested any other charge. The valence-band top is the perfect cell's highest level, moved by r²SCAN's step from its k-point to the true top, and the gap of 5.6 eV is HSE06's by our DFT code.", "A carrier is widely spread in the hybrid. In so small a cell its exchange with itself and the size correction then make its level too deep, so that isn't settled.", "A charge of −1 isn't counted, since its last carriers are probably the band's own, which only so small a cell holds near the defect.", "As the Fermi level rises through the gap, the defect's charge seems to go from +1 to 0, then −1. (+1/0) lies 4.25 eV above the valence-band top and 1.37 eV below the conduction-band bottom. (0/−1) isn't settled, and came out 5.31 eV above the valence-band top and 0.31 eV below the conduction-band bottom.", "Counting from the valence-band top, the study from r²SCAN's energies, in the same gap, has (+1/0) at 4.18 eV.", "At a charge of +1, its 6 nearest Cs (at first 3.63 to 3.67 Å away) move about 0.25 Å outwards, its 6 nearest H (at first 3.94 Å away) move by under 0.05 Å on average, its 3 nearest B (at first 4.40 Å away) move by under 0.05 Å on average, and its 3 nearest Se (at first 4.42 Å away) move by under 0.05 Å on average. At a charge of 0, with one unpaired electron and 62% of the atoms' spin on six Cs and one Se, its 6 nearest Cs (at first 3.63 to 3.67 Å away) move about 0.05 Å outwards, its 6 nearest H (at first 3.94 Å away) move by under 0.05 Å on average, its 3 nearest B (at first 4.40 Å away) move by under 0.05 Å on average, and its 3 nearest Se (at first 4.42 Å away) move by under 0.05 Å on average. At a charge of −1, its 6 nearest Cs (at first 3.63 to 3.67 Å away) move about 0.05 Å inwards, its 6 nearest H (at first 3.94 Å away) move by under 0.05 Å on average, its 3 nearest B (at first 4.40 Å away) move by under 0.05 Å on average, and its 3 nearest Se (at first 4.42 Å away) move by under 0.05 Å on average.", "At a charge of −1 a carrier has a wide orbital, which in so small a cell gains up to 0.07 eV too much by exchange with itself, so it may be bound that much less.", "HSE06 often makes so wide a gap too narrow, by a few tenths of an eV or, in the widest, by over 2 eV, so levels may lie further from one edge or both than is given, and one just inside the true gap may be missed."]}, "run_times": {"this_property": ["Our DFT code, r²SCAN single point (52 atoms, 3×3×3 k-mesh): 54 s on 4 vCPUs (Intel Xeon).", "Our DFT code, HSE06 single point with band energies (52 atoms, 12 k-points, bands at 2 k-points): 2.2 min on 32 vCPUs (AMD EPYC).", "Our DFT code, r²SCAN single point with band energies (52 atoms, 36 k-points, bands at 4 k-points): 12 s on 16 vCPUs (AMD EPYC).", "Our DFT code, r²SCAN DFPT Γ-point phonons, permittivity and Born charges with their ground state (52 atoms, 3×3×3 k-mesh, further k-points of its own for the field's response): 4.3 min on 16 vCPUs (Intel Xeon).", "pydefect, finite-size charge corrections, 7 runs: 2 to 3 s each on 4 vCPUs (AMD EPYC), summing to 15 s.", "Its runs, timed or not, include those on the perfect crystal, and the semilocal search for the defect's structures."]}}